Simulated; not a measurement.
{"formula": "Ca3Se2S", "space_group": "Immm", "property": "relaxed structure and formation energy", "method": {"name": "r²SCAN+rVV10", "program": "dft", "known_error": "On compounds with a large volume per atom in our tests, it missed measured formation enthalpies by 0.06 eV per atom and volumes by 1.7% on average. Its competing phases and elements may have used any of our builds. Put on one zero, their energies agreed within 0.13 meV per atom in nine of ten, but about one magnetic run in fifty ended in another state."}, "notes": ["A learned potential took the relaxation's first steps, and DFT finished it. No distortion of lower symmetry was looked for, except any that an order of spins or orbitals brings, so the crystal may be unstable against one.", "The hull is built from a list of measured and predicted phases of these elements, in the same method. Most of those were relaxed by a learned potential and then loosely by DFT, which in a few left the potential's cell as it was.", "A label such as Ca1 counts that element's sites, in the structure's order.", "The formation energy is relative to fcc Ca, trigonal Se and orthorhombic S₈.", "Our list of phases has no other structure of this formula, so none was compared.", "The gap in r²SCAN+rVV10 is typically 20 to 30% too narrow, by our tests."], "values": {"formation_energy_eV_per_atom": -2.378, "energy_above_hull_meV_per_atom": 8, "cohesive_energy_eV_per_atom": 4.9, "band_gap_eV": 2.48, "gap_is_direct": false, "least_direct_gap_eV": 3.16, "density_g_per_cm3": 3.46, "volume_Å3_per_atom": 24.78, "magnetic_order": "none", "dimensions_of_bonding": 3, "is_polar": false, "nearest_neighbours_Å": {"Ca–S": 2.86, "Ca–Se": 2.92}, "neighbours": {"Ca1": "2 S at 2.92 Å and 4 Se at 2.92 Å [CaS₂Se₄ octahedron]", "Ca2": "2 S at 2.86 Å and 4 Se (2 at 2.92 and 2 at 2.96 Å) [CaS₂Se₄ octahedron]", "Se": "6 Ca (4 at 2.92 and 2 at 2.96 Å)", "S": "6 Ca (4 at 2.86 and 2 at 2.92 Å)"}, "shortest_distances_of_other_pairs_Å": {"Ca–Ca": 3.97}, "lowest_mixture_of_other_formulas": [{"formula": "CaSe", "space_group": "Fm-3m", "share_of_atoms": 0.667, "formation_energy_eV_per_atom": -2.337, "structure_is_from": "the Materials Project"}, {"formula": "CaS", "space_group": "Fm-3m", "share_of_atoms": 0.333, "formation_energy_eV_per_atom": -2.485, "structure_is_from": "the Materials Project"}], "energy_above_that_mixture_meV_per_atom": 8}, "structure": {"cell": {"a": 4.118, "b": 5.836, "c": 12.373}, "sites": [["Ca", "2a", 0, 0, 0], ["Ca", "4i", 0, 0, 0.3394], ["Se", "4j", 0.5, 0, 0.1677], ["S", "2d", 0.5, 0, 0.5]], "relaxed_in": "r²SCAN+rVV10", "before_relaxation": {"source": "a calculated one from the Alexandria database", "space_group": "Immm", "cell": {"a": 4.154, "b": 5.89, "c": 12.484}, "sites": [["Ca", "2a", 0, 0, 0], ["Ca", "4i", 0, 0, 0.3398], ["Se", "4j", 0.5, 0, 0.1677], ["S", "2d", 0.5, 0, 0.5]]}}, "notes_on_the_results": {"notes": ["Through its 4 Se and 2 S, each Ca shares edges with 12 Ca, and corners with 6 Ca (Ca–S/Se–Ca 177 to 180°).", "The relaxed crystal is itself among the listed phases, one from Alexandria.", "No moments survive from a start with parallel spins.", "The band gap is indirect, from Γ to the zone-boundary point k = (0.5, 0, 0.5). The least direct gap lies at a point near k = (0, 0, 0.89). Here k is in the reciprocal axes of the conventional cell."]}, "run_times": {"relaxation_and_ground_state": ["The learned potential PET-MAD, first guess at the structure, which DFT may not use (6 atoms): 8 s on 4 vCPUs (AMD EPYC).", "r²SCAN+rVV10 single point, 2 runs (6 atoms): 10 s (64 k-points, spin-polarised) and 11 s (243 k-points) on 4 vCPUs (AMD EPYC).", "r²SCAN+rVV10 relaxation (6 atoms, 64 k-points, 5 steps): 9 s on 4 vCPUs (AMD EPYC).", "r²SCAN+rVV10 single point with band energies, 3 runs (6 atoms, 64 k-points): from 7 s (bands at 23 k-points) to 14 s (bands at 92 k-points) on 4 vCPUs (AMD EPYC), summing to 29 s.", "Together these used 4.5 vCPU-minutes."]}}